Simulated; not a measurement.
{"formula": "Ca3VPd12", "space_group": "P4/mmm", "property": "magnetic ground state among collinear orders", "method": {"name": "r²SCAN", "program": "dft", "known_error": "On metals of V to Ni other than oxides and halides in our tests, it told rightly whether a magnet has a net moment or is an antiferromagnet in 82 of 96, made strong magnets' net moments 14% too large on average, and gave moments to 13 of 22 that have no magnetic order. Its competing phases and elements may have used any of our builds. Put on one zero, their energies agreed within 0.13 meV per atom in nine of ten, but about one magnetic run in fifty ended in another state."}, "notes": ["The moments are spins alone, and a site's is that within a sphere whose radius is about 0.4 of its atom's shortest bond.", "Plain r²SCAN's moments in the antiferromagnetic metals that we tested were about right where the measured ones are large, but 1 to 2 μB too high where those are about 2 μB or less. Plain r²SCAN also gives moments, small or large, to many metals that have no magnetic order."], "caution": "Some of these results are doubtful; see the notes after them.", "structure": {"cell": {"a": 4.026, "c": 16.217}, "sites": [["Ca", "1a", 0, 0, 0], ["Ca", "2g", 0, 0, 0.2565], ["V", "1b", 0, 0, 0.5], ["Pd", "1c", 0.5, 0.5, 0], ["Pd", "1d", 0.5, 0.5, 0.5], ["Pd", "2h", 0.5, 0.5, 0.2587], ["Pd", "4i", 0, 0.5, 0.1292], ["Pd", "4i", 0, 0.5, 0.3891]], "relaxed_in": "r²SCAN", "starting_structure": "a calculated one from the Alexandria database"}, "values": {"magnetic_order": "antiferromagnetic", "kind_of_order_is_decided_in_this_method": true, "net_moment_μB_per_formula_unit": 0.0, "site_moments_μB": {"V": [1.72, -1.72]}, "list_of_orders": [{"order": "the ground state's order (spins opposed in all of the V–V pairs at 4.02 Å and none at 16.23 Å)", "energy_meV_per_magnetic_atom": -105}, {"order": "spins opposed in all of the V–V pairs at 4.02 Å and all at 16.23 Å", "energy_meV_per_magnetic_atom": -93}, {"order": "spins opposed in half of the V–V pairs at 4.02 Å and none at 16.23 Å", "energy_meV_per_magnetic_atom": -12.7}, {"order": "spins opposed in half of the V–V pairs at 4.02 Å and all at 16.23 Å", "energy_meV_per_magnetic_atom": -11.6}, {"order": "parallel spins", "energy_meV_per_magnetic_atom": 0}]}, "ground_state": {"method": "r²SCAN", "program": "dft", "energy_above_hull_meV_per_atom": 36}, "notes_on_the_results": {"notes": ["By their coarse meshes of k-points, the list's energies can be several meV off.", "Spins are opposed in all of the V–V pairs at 4.03 Å and in none at 5.69 Å. The spins form alternating (110) layers, 2.8 Å apart.", "This is the lowest state found from seven collinear starts. The list's distances and energies, per V, are from rougher runs with fewer k-points, on the structure relaxed from parallel spins. With the two compared states relaxed and with the full k-points, this state lies 99 meV per V below parallel spins. The list leaves out further states, from −0.1 up."]}}